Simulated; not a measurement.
{"formula": "P3Te2O12", "space_group": "R-3", "property": "band gap", "method": {"name": "HSE06, without phonons or spin–orbit coupling, but for the values that name the coupling", "program": "dft", "known_error": "We have no test on such magnets, and in our tests on 44 magnetic insulators of 3d metals HSE06 missed the measured gap by 0.7 eV on average."}, "notes": ["Whether the gap is direct is judged in the zone of the magnetic cell, which is twice as large as the crystal's primitive cell and folds its bands.", "That is with the moments along c, and is only an estimate, since a magnet's band edges may be other states in the two methods.", "The remaining notes are on the crystal's structure and ground state.", "r²SCAN can choose the wrong magnetic order, or give one to a crystal that really has none."], "caution": "The crystal's structure or ground state is in some doubt; see the notes after the results.", "structure": {"cell": {"a": 8.611, "c": 21.924}, "sites": [["P", "18f", 0.0021, 0.3023, 0.2537], ["Te", "6c", 0, 0, 0.1579], ["Te", "6c", 0, 0, 0.3623], ["O", "18f", 0.0185, 0.7596, 0.6814], ["O", "18f", 0.0341, 0.1945, 0.5799], ["O", "18f", 0.0771, 0.2284, 0.8938], ["O", "18f", 0.0856, 0.2134, 0.2126]], "relaxed_in": "r²SCAN", "starting_structure": "a calculated one from the Materials Project"}, "values": {"band_gap_eV": 1.32, "gap_type": "direct", "least_direct_gap_eV": 1.32, "band_gap_with_spin_orbit_eV": 1.32, "sizes_of_the_largest_moments_within_atomic_spheres_μB": {"Te": 0.15}}, "ground_state": {"method": "r²SCAN", "program": "dft", "energy_above_hull_meV_per_atom": 57, "band_gap_eV": 0.61, "band_gap_with_spin_orbit_eV": 0.61, "magnetic_order": "antiferromagnetic", "kind_of_order_is_decided_in_this_method": false}, "notes_on_the_results": {"notes": ["Spin–orbit coupling doesn't change the gap in r²SCAN on this structure, and so is taken not to change HSE06's.", "The remaining notes are on the crystal's structure and ground state.", "Each spin is spread over several atoms or lies between them. The spin density's absolute value adds up to 1.11 μB per formula unit, and the moments within atomic spheres, without their signs, to 0.75. The state that counts as parallel spins has a net moment of 1.00 μB per formula unit.", "By the formula's charges, its Te has a partly filled s shell, so in the real crystal those ions may split into two valences, and have no moments. In our tests the lowest forms of BaBiO₃, SrBiO₃ and BiO₂ had two Bi sites and no moments.", "In a separate calculation of its elastic constants, with parallel spins, a strained cell relaxed to 0.6 meV per atom below this state, so the crystal would distort."]}, "run_times": {"this_property": ["HSE06 single point with band energies (68 atoms, 4 k-points, bands at 2 k-points, spin-polarised): 98 s on 32 vCPUs (Intel Xeon)."]}}